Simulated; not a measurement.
{"formula": "Rb6SnCl8", "space_group": "R-3", "property": "electric field gradients and quadrupole couplings", "method": {"name": "r²SCAN+rVV10", "program": "dft", "known_error": "In our tests on 74 crystals, 83 quadrupole couplings of various elements lay typically 10% from the measured ones, and within 25% four times in five, though small ones can be far off."}, "notes": ["The gradients are for atoms at rest. Vzz is the tensor's principal value of largest size. A coupling is the size of eQVzz/h, for the isotope's tabulated quadrupole moment Q (Stone, IAEA, INDC(NDS)-0833, 2021). A site's number counts its element's sites in the structure's order.", "Spin–orbit coupling is left out, which can move the gradients at and beside Sn. In our tests it moved some heavy elements' by next to nothing, and Bi's in Bi₂Se₃ by over half.", "The remaining notes are on the crystal's structure and ground state.", "The gap of a halide in r²SCAN+rVV10 is typically 25 to 35% too narrow, by our tests.", "With spin–orbit coupling a gap in r²SCAN+rVV10 is usually too narrow, so it needn't be nearer the real one than the gap without."], "caution": "Some of these results are doubtful; see the notes after them.", "structure": {"cell": {"a": 9.484, "c": 19.081}, "sites": [["Rb", "18f", 0.0161, 0.4047, 0.9197], ["Sn", "3a", 0, 0, 0], ["Cl", "6c", 0, 0, 0.3421], ["Cl", "18f", 0.0085, 0.2518, 0.0846]], "relaxed_in": "r²SCAN+rVV10", "starting_structure": "a calculated one from the Alexandria database"}, "values": {"sites": {"Rb": {"Vzz_1e21_V_per_m2": 1.78, "asymmetry": 0.87, "isotope": "87Rb", "quadrupole_coupling_size_MHz": 5.73, "highest_NQR_line_MHz": 3.2}, "Sn": {"Vzz_1e21_V_per_m2": 0.79, "asymmetry": 0.0}, "Cl1": {"Vzz_1e21_V_per_m2": 0.77, "asymmetry": 0.0, "Vzz_axis": "along c", "isotope": "35Cl", "quadrupole_coupling_size_MHz": 1.52, "highest_NQR_line_MHz": 0.759}, "Cl2": {"Vzz_1e21_V_per_m2": 5.6, "asymmetry": 0.18, "Vzz_axis": "towards a neighbouring Sn", "isotope": "35Cl", "quadrupole_coupling_size_MHz": 11.1, "highest_NQR_line_MHz": 5.56}}}, "ground_state": {"method": "r²SCAN+rVV10", "program": "dft", "energy_above_hull_meV_per_atom": 35, "magnetic_order": "none"}, "notes_on_the_results": {"notes": ["By Löwdin's projections, Cl1's p orbital along the axis of Vzz holds 1.94 electrons, and the two across it 1.94 each on average; Cl2's p orbital along the axis of Vzz holds 1.81 electrons, and the two across it 1.94 each on average. These counts move charge from anions to cations, so they compare only between sites with like neighbours, and to about 0.03 electron. In our tests an imbalance of under 0.2 electron followed the gradient poorly.", "Where the asymmetry is near 1, Vzz's sign and axis say little."]}, "run_times": {"this_property": ["r²SCAN+rVV10 single point with electric field gradients (15 atoms, 80 k-points): 12 s on 16 vCPUs (Intel Xeon).", "r²SCAN+rVV10 single point (15 atoms, 80 k-points): 12 s on 16 vCPUs (Intel Xeon).", "Together these used 6.4 vCPU-minutes."]}}